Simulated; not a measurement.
{"formula": "CoCO3", "space_group": "Pnma", "property": "lattice thermal conductivity", "of": {"temperature_K": 300}, "method": {"name": "the phonons' Boltzmann equation with three-phonon, four-phonon and isotope scattering but none by spins, and wave-like tunnelling between branches, on forces from r²SCAN+U", "program": "The DFT code, phono3py 4.13 and FourPhonon 1.3, with our own scripts for the force constants", "known_error": "In our test of r²SCAN near 300 K on 44 crystals that are bonded in three dimensions, it lay typically 13% above single crystals' measured values and 50% above polycrystals', and one in ten was off by a factor of 2. None of those was a metal or a magnet, or held hydrogen."}, "notes": ["The crystal is taken as perfectly ordered, and any mixing of its elements on one kind of site, as in a solid solution, would usually lower the conductivity, and greatly if their masses differ widely.", "The conductivity is a mean over directions, for the perfect lattice as it is at 0 K, whether or not that survives to this temperature.", "The force constants were fitted to the forces in 70 randomly displaced supercells, with Born charges found by perturbation theory with PBEsol+U, on the crystal as relaxed in that, with a U of 3.32 eV on Co.", "The forces are those of the antiferromagnetic state that was calculated, at 0 K. Heat that the spins carry is left out, and so is their scattering of phonons. That scattering would lower the lattice's part, above all where the spins are disordered. In our test at 300 K, MnF₂, MnO and MnTe, and NiO and Fe₂O₃ with a U, came out at 0.7 to 1.4 times their measured conductivities, but Cr₂O₃ at 3.4 times.", "The strongest bonds set the cubic forces' share, which says little of a loosely held atom.", "The carriers' medians are weighted by the heat that each mode carries, and that of the free path needn't be the product of the other two. These medians follow whichever modes still carry the heat, so more scattering can raise them.", "Branches are counted from the lowest at each wavevector.", "The phonons' mesh has 315 wavevectors, and a listed mode's share of the heat is that of all its equivalent wavevectors together. The modes nearest Γ also stand for the longer waves that the mesh misses, so their shares, and those of the lowest frequencies, depend on the mesh.", "Tunnelling between branches is in the conductivity, and is left out of the shares of the heat and of the medians.", "An element's sites are numbered in the order in which the structure lists them.", "The heat capacity and the diffusivity too are the vibrations' alone.", "Wavevectors q are in the reciprocal axes of the conventional cell.", "The remaining notes are on the crystal's structure and ground state.", "In our tests on oxides, the gap in r²SCAN with a U missed measured ones by 0.5 eV on average, and was about as often too wide as too narrow.", "r²SCAN+U can choose the wrong magnetic order, or give one to a crystal that really has none."], "structure": {"cell": {"a": 5.885, "b": 7.594, "c": 4.33}, "sites": [["Co", "4a", 0, 0, 0], ["C", "4c", 0.1312, 0.25, 0.4991], ["O", "4c", 0.0426, 0.25, 0.2304], ["O", "8d", 0.1806, 0.1033, 0.6333]], "relaxed_in": "r²SCAN+U (U = 2.3 eV on Co)", "starting_structure": "a calculated one from the Open Quantum Materials Database"}, "values": {"conductivity_W_per_m_K": 6.6, "conductivity_by_axis_W_per_m_K": {"a": 6.5, "b": 7.2, "c": 6.0}, "isotopically_pure_conductivity_W_per_m_K": 6.6, "conductivity_in_100_nm_grains_W_per_m_K": 5.0, "conductivity_by_axis_within_one_100_nm_grain_W_per_m_K": {"a": 4.7, "b": 5.6, "c": 4.6}, "frequency_below_which_heat_is_carried_in_100_nm_grains_cm-1": {"50%": 103, "90%": 224}, "percent_of_heat_by_the_lowest_three_branches_in_100_nm_grains": 60, "lattice_thermal_diffusivity_mm2_per_s": 2.5, "isochoric_heat_capacity_MJ_per_m3_K": 2.66, "heat_carriers": {"median_free_path_nm": 19, "median_speed_km_per_s": 3.3, "median_lifetime_ps": 4.6, "percent_of_heat_capacity_that_carries_half_the_heat": 1.4}, "frequency_below_which_heat_is_carried_cm-1": {"50%": 88, "90%": 199}, "percent_of_heat_by_frequency_cm-1": {"0 to 50": 23, "50 to 100": 35, "100 to 150": 24, "150 to 200": 9, "200 to 250": 4, "250 to 300": 3, "over 300": 3}, "percent_of_heat_by_branch": {"1": 28, "2": 17, "3": 25, "4": 4, "5": 4, "6": 2, "7 to 60": 20}, "modes_that_carry_the_most_heat": [{"branch": 3, "at": "q = (1/7, 0, 0)", "equivalent_wavevectors": 2, "frequency_cm-1": 50, "speed_km_per_s": 6.1, "lifetime_ps": 27, "percent_of_heat": 3.7}, {"branch": 3, "at": "q = (0, 0, 1/9)", "equivalent_wavevectors": 2, "frequency_cm-1": 58, "speed_km_per_s": 6.6, "lifetime_ps": 20, "percent_of_heat": 3.6}, {"branch": 3, "at": "q = (1/7, 0, 1/9)", "equivalent_wavevectors": 4, "frequency_cm-1": 79, "speed_km_per_s": 6.4, "lifetime_ps": 10, "percent_of_heat": 2.8}, {"branch": 1, "at": "q = (1/7, 0, 0)", "equivalent_wavevectors": 2, "frequency_cm-1": 26, "speed_km_per_s": 3.2, "lifetime_ps": 68, "percent_of_heat": 2.7}, {"branch": 3, "at": "q = (1/7, 1/5, 0)", "equivalent_wavevectors": 4, "frequency_cm-1": 78, "speed_km_per_s": 6.3, "lifetime_ps": 9.2, "percent_of_heat": 2.5}, {"branch": 1, "at": "q = (0, 1/5, 0)", "equivalent_wavevectors": 2, "frequency_cm-1": 30, "speed_km_per_s": 3.4, "lifetime_ps": 50, "percent_of_heat": 2.5}, {"branch": 1, "at": "q = (1/7, 1/5, 1/9)", "equivalent_wavevectors": 8, "frequency_cm-1": 46, "speed_km_per_s": 3.3, "lifetime_ps": 18, "percent_of_heat": 2.5}, {"branch": 3, "at": "q = (1/7, 1/5, 1/9)", "equivalent_wavevectors": 8, "frequency_cm-1": 103, "speed_km_per_s": 6.5, "lifetime_ps": 4.1, "percent_of_heat": 2.1}], "heat_capacity_weighted_anharmonic_linewidth_percent_of_frequency": 1.8, "cubic_forces_at_classical_thermal_displacements_percent_of_harmonic": 12, "four_phonon_percent_of_heat_carrying_phonons_scattering": 7, "tunnelling_percent_of_conductivity": 6}, "ground_state": {"method": "r²SCAN+U", "program": "dft", "energy_above_hull_meV_per_atom": 34, "magnetic_order": "antiferromagnetic"}, "notes_on_the_results": {"notes": ["The conductivity would be 8% higher without four-phonon scattering, and 1% higher in the relaxation-time approximation.", "Our own correction for the longest sound waves, which phono3py's mesh samples poorly, gives 14% of the conductivity.", "The grains' walls are taken to scatter every phonon. The conductivity in grains includes 0.39 W/(m K) of tunnelling, which was calculated again with the walls' scattering added to the modes' widths. The values by axis within one grain include tunnelling.", "Tunnelling isn't calculated again for the mean values without four-phonon scattering and with one isotope of each element, but is held at 0.38 W/(m K).", "By the fitted force constants, the lowest optical mode at Γ is 113 cm⁻¹, moving the atoms mostly along a, with 76% of its kinetic energy on Co and 23% on O (22% on O2); and the lowest mode of the waves that double the cell, at q = (0, 1/2, 0), is 72 cm⁻¹, moving the atoms mostly along a, with 56% of its kinetic energy on Co and 37% on O (26% on O2 and 11% on O1). A mode can be low because its atoms are heavy, so these shares needn't show which atom is held most loosely.", "A separate calculation of its harmonic spectrum, by frozen waves, found no imaginary mode at its own wavevectors.", "The remaining notes are on the crystal's structure and ground state.", "The crystal lies 34 meV per atom above another structure of this formula, a measured one (COD 9007713) in space group R-3c."]}, "run_times": {"this_property": ["Drawing of randomly displaced supercells: 2 s on 4 vCPUs (Intel Xeon).", "r²SCAN+U single point, 74 runs (spin-polarised): from 17 s (60 atoms, 6 k-points) to 1.8 min (100 atoms, 2×2×2 k-mesh) on 16 vCPUs, summing to 61 min.", "PBEsol+U single point, 4 runs (20 atoms, spin-polarised): from 5 s (36 k-points, light settings) to 20 s (48 k-points) on 4 vCPUs (AMD EPYC), summing to 38 s.", "PBEsol+U single point (20 atoms, 200 k-points, spin-polarised): 16 s on 16 vCPUs (Intel Xeon).", "PBEsol+U search for the lowest filling of the orbitals, 2 runs (20 atoms, 18 k-points, spin-polarised, light settings): 7 to 23 s each on 4 vCPUs (AMD EPYC).", "PBEsol+U relaxation (20 atoms, 48 k-points, spin-polarised, 7 steps): 12 s on 16 vCPUs (AMD EPYC).", "PBEsol+U single point with band energies, 2 runs (20 atoms, 200 k-points, spin-polarised): 17 s (bands at 14 k-points) and 23 s (bands at 118 k-points) on 16 vCPUs (Intel Xeon).", "PBEsol+U DFPT permittivity and Born charges with their ground state (20 atoms, 80 k-points, further k-points of its own for the field's response, spin-polarised): 97 s on 16 vCPUs (AMD EPYC).", "phono3py and FourPhonon, phonon Boltzmann transport with three-phonon scattering and randomly sampled four-phonon processes, after a fit of force constants to given forces (20 atoms, 315 three-phonon q-points): 4.8 min on 16 vCPUs (Intel Xeon).", "Together these used 18 vCPU-hours."]}}